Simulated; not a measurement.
{"formula": "URu2Si2", "space_group": "I4/mmm", "property": "the optical frequencies, with the atoms that move in each", "method": {"name": "lattice dynamics at Γ, starting from the crystal as relaxed in MS2", "program": "VASP 6.6.1", "run_in": "MS2", "as_run": ["VASP calculated the vibrations at Γ from displacements in MS2, for the relaxed crystal, in its magnetic order and averaged over that order's domains."], "in_general": "The harmonic frequencies at the zone centre of the primitive cell are calculated in the ground state's own method and magnetic order, for a metal or an insulator. They leave out the longitudinal shift, anharmonicity and the rest of the zone, so they can't show that a crystal is stable. Against 15 or more crystals' measurements, r²SCAN's and HSE06's highest frequency was typically 2 or 3% off, more if soft. Our DFT code gives the force constants, or VASP the forces on displaced atoms, from which our own scripts take them. The scripts impose the crystal's symmetry and the acoustic sum rule, and find the modes."}, "notes": ["VASP calculated the vibrations at Γ from displacements in MS2, for the relaxed crystal, in its magnetic order and averaged over that order's domains."], "structure": {"cell": {"a": 4.124, "c": 9.458}, "sites": [["U", "2a", 0, 0, 0], ["Ru", "4d", 0, 0.5, 0.25], ["Si", "4e", 0, 0, 0.3738]], "relaxed_in": "MS2", "starting_structure": "a measured one from the Crystallography Open Database"}, "values": {"lowest_optical_vibration_at_Γ_in_cm⁻¹": 110, "highest_vibration_at_Γ_without_the_longitudinal_shift_in_cm⁻¹": 463}, "notes_on_the_results": {"notes": ["Optical vibrations at Γ in cm⁻¹, each with the element that has the largest share of its kinetic energy: 110 (52% U), 120 (×2, 52% U), 169 (100% Ru), 213 (×2, 75% Ru), 343 (81% Si), 383 (×2, 83% Si), 395 (×2, 75% Si), 463 (100% Si).", "Each element's frequency in cm⁻¹, if one of its atoms moved in every primitive cell, all in step, with the other atoms held, as a root mean square over sites and directions: U 87, Ru 209 and Si 368. The root mean square of all the frequencies at Γ, with the three acoustic ones as zero, is 271 cm⁻¹."]}, "run_times": {"this_calculation": ["VASP, MS2 forces in one displaced cell for Γ phonons, 7 runs (10 atoms, 576 k-points, spin-polarised): 31 min to 2.7 h each on 16 vCPUs, summing to 11 h."]}}